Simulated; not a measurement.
{"formula": "AlAs", "space_group": "F-43m", "property": "a first look at the mean thermal expansion and, from orthorhombic up, each axis's", "method": {"name": "quasi-harmonic phonons in a learned potential, starting from the crystal as relaxed in r²SCAN", "program": "the learned potential PET-MAD", "settings": {"potential": "PET-MAD"}, "run_in": "PET-MAD", "by_quantity": ["bulk modulus: PET-MAD, Reuss's bound at 300 K, on a structure that the potential relaxed and DFT didn't", "Grüneisen parameter, linear thermal expansion: PET-MAD, quasi-harmonic to first order, on a structure that the potential relaxed and DFT didn't, at 300 K", "heat capacity: PET-MAD, quasi-harmonic to first order, at constant pressure, on a structure that the potential relaxed and DFT didn't, at 300 K", "mean linear thermal expansion: PET-MAD, quasi-harmonic to first order, on a structure that the potential relaxed and DFT didn't"], "in_general": "The potential, not DFT, relaxes the crystal, whose phonons are calculated with it pulled and pushed. Grüneisen's relation gives the expansion, at the volume of 0 K. A potential's phonons can change erratically with strain. Which axis expands most is often wrong. The potential gives the forces and stresses. Our own scripts relax the crystal and take its compliance and force constants by finite differences, phonopy interpolates those, and the scripts sum over the modes.", "caveats": ["This first-order formula was chosen here over the full quasi-harmonic one because it matched measured expansions better, and this crystal may have been among those compared."]}, "structure": {"cell": {"a": 5.678}, "sites": [["Al", "4a", 0, 0, 0], ["As", "4c", 0.25, 0.25, 0.25]], "relaxed_in": "r²SCAN", "starting_structure": "a measured one from the Crystallography Open Database"}, "values": {"mean_linear_thermal_expansion_at_300_K_by_a_learned_potential_in_10⁻⁶/K": 5.0, "mean_linear_thermal_expansion_from_300_to_1000_K_by_a_learned_potential_in_10⁻⁶/K": 5.8, "mean_Grüneisen_parameter_at_300_K_by_a_learned_potential": 0.63, "thermal_pressure_coefficient_at_300_K_by_a_learned_potential_in_MPa/K": 1.01, "Reuss_bulk_modulus_at_300_K_by_a_learned_potential_in_GPa": "66.8 (and 68.4 at 0 K without vibrations)", "heat_capacity_at_constant_pressure_at_300_K_by_a_learned_potential_in_J/(K·mol_of_atoms)": 22.1, "thermal_expansion_along_a_at_300_K_by_a_learned_potential_in_10⁻⁶/K": 5.0, "thermal_expansion_along_b_at_300_K_by_a_learned_potential_in_10⁻⁶/K": 5.0, "thermal_expansion_along_c_at_300_K_by_a_learned_potential_in_10⁻⁶/K": 5.0}, "notes_on_the_results": {"notes": ["Thermal expansion, quasi-harmonic to first order, in the learned potential PET-MAD, which learned r²SCAN. The potential itself relaxed the crystal, to 22.92 Å³ per atom, and every value here is for that structure, which DFT didn't relax. The phonons are on a dense mesh, with the crystal pulled and pushed a little. It leaves out electrons, spins, defects, melting and other changes of phase, and any anharmonicity beyond the modes' shift with strain.", "At 300 K the mean linear coefficient is 5.0 × 10⁻⁶/K. The mean coefficient is 0.8 at 100 K, 3.8 at 200 K, 5.5 at 400 K, 5.8 at 500 K, 6.0 at 700 K, 6.1 at 1000 K and 6.2 at 1300 K, and averages 5.8 from 300 to 1000 K. The modes and the stiffness are kept as at 0 K, so a real crystal's coefficient usually rises further when hot.", "At 300 K the coefficient is the mean Grüneisen parameter, 0.63, times the heat capacity, 1.59 J/(K cm³), over three times the bulk modulus, 67.3 GPa by Reuss's bound, all at the volume that zero-point motion gives at 0 K. The first two multiply to the thermal pressure coefficient, by which the pressure rises at fixed volume: 1.01 MPa/K.", "The lowest third of the modes, at 100 cm⁻¹ on average and with 74% of their kinetic energy on As, have a Grüneisen parameter of −0.42, and add −1.2 × 10⁻⁶/K to the mean coefficient. For the middle third (253 cm⁻¹, 58% on As) those are 1.24 and 3.2, and for the highest (352 cm⁻¹, 82% on Al) 1.27 and 3.0.", "Modes with a negative Grüneisen parameter, which stiffen as the crystal swells, take 1.4 × 10⁻⁶/K from the mean coefficient, which is 22% of what the rest adds. They lie at 96 cm⁻¹ on average, with 74% of their kinetic energy on As.", "Zero-point motion changes the static crystal's volume by +0.48%, and warming to 300 K by a further +0.21%. That takes the bulk modulus from the static crystal's 68.4 GPa to 66.8. The heat capacity at 300 K is 22.1 J/(K·mol of atoms) at constant volume, and 22.1 at constant pressure."]}, "run_times": {"this_calculation": ["The learned potential PET-MAD, relaxation (2 atoms): 13 s on 4 vCPUs (AMD EPYC).", "The learned potential PET-MAD, relaxation, and quasi-harmonic phonons in supercells (2-atom unit cell): 23 s on 4 vCPUs (AMD EPYC).", "Together these used 2.4 vCPU-minutes."]}}